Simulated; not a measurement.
{"formula": "NaC4N3", "space_group": "P-1", "property": "relaxed structure and formation energy", "method": {"name": "r²SCAN", "program": "dft", "known_error": "On compounds other than oxides and halides in our tests, it missed measured formation enthalpies by 0.06 eV per atom and volumes by 1.6% on average. Its competing phases and elements may have used any of our builds. Put on one zero, their energies agreed within 0.13 meV per atom in nine of ten, but about one magnetic run in fifty ended in another state."}, "notes": ["A learned potential took the relaxation's first steps, and DFT finished it. No distortion of lower symmetry was looked for, except any that an order of spins or orbitals brings, so the crystal may be unstable against one.", "The hull is built from a list of measured and predicted phases of these elements, in the same method. Most of those were relaxed by a learned potential and then loosely by DFT, which in a few left the potential's cell as it was.", "A label such as C1 counts that element's sites, in the structure's order.", "The formation energy is relative to bcc Na, graphite and N₂ molecules.", "Our list of phases has no other structure of this formula, so none was compared.", "The gap in r²SCAN is typically 20 to 30% too narrow, by our tests."], "values": {"formation_energy_eV_per_atom": 0.119, "energy_above_hull_meV_per_atom": 304, "cohesive_energy_eV_per_atom": 5.62, "band_gap_eV": 3.98, "gap_is_direct": false, "least_direct_gap_eV": 4.01, "density_g_per_cm3": 1.52, "volume_Å3_per_atom": 15.48, "magnetic_order": "none", "dimensions_of_bonding": 3, "is_polar": false, "nearest_neighbours_Å": {"C–N": 1.16, "C–C": 1.39, "Na–N": 2.38}, "neighbours": {"Na": "6 N at 2.38 to 2.59 Å [NaN₆ octahedron, angles 85 to 95°]", "C1, C2 and C4": "1 N at 1.16 Å and 1 C at 1.39 to 1.40 Å (N–C–C 179°)", "C3": "3 C (1 at 1.39 and 2 at 1.40 Å)", "N1": "1 C at 1.16 Å and 1 Na at 2.38 Å", "N2": "1 C at 1.16 Å and 3 Na (1 at 2.50, 1 at 2.53 and 1 at 2.59 Å)", "N3": "1 C at 1.16 Å and 2 Na at 2.46 and 2.54 Å"}, "shortest_distances_of_other_pairs_Å": {"Na–Na": 3.62}, "lowest_mixture_of_other_formulas": [{"formula": "C", "share_of_atoms": 0.438}, {"formula": "Na2CN2", "space_group": "C2/m", "share_of_atoms": 0.312, "formation_energy_eV_per_atom": -0.58, "structure_is_from": "the Materials Project"}, {"formula": "N2", "space_group": "Pa-3", "share_of_atoms": 0.25, "formation_energy_eV_per_atom": -0.016, "structure_is_from": "the Materials Project"}], "energy_above_that_mixture_meV_per_atom": 304}, "structure": {"cell": {"a": 3.693, "b": 7.672, "c": 9.248, "alpha": 73.89, "beta": 90, "gamma": 80.22}, "sites": [["Na", "2i", 0.1792, 0.1517, 0.3409], ["C", "2i", 0.2345, 0.2299, 0.9494], ["C", "2i", 0.2516, 0.1825, 0.7003], ["C", "2i", 0.2871, 0.2926, 0.7945], ["C", "2i", 0.3585, 0.4706, 0.7334], ["N", "2i", 0.1901, 0.182, 0.0774], ["N", "2i", 0.2235, 0.0913, 0.6206], ["N", "2i", 0.4161, 0.6196, 0.684]], "relaxed_in": "r²SCAN", "before_relaxation": {"source": "a calculated one from the Materials Project", "space_group": "P-1", "cell": {"a": 3.817, "b": 7.806, "c": 9.303, "alpha": 74.61, "beta": 88.79, "gamma": 80.85}, "sites": [["Na", "2i", 0.1805, 0.1562, 0.3414], ["C", "2i", 0.2363, 0.2391, 0.9471], ["C", "2i", 0.251, 0.1826, 0.7015], ["C", "2i", 0.2847, 0.2963, 0.7921], ["C", "2i", 0.3557, 0.4707, 0.7285], ["N", "2i", 0.1955, 0.195, 0.076], ["N", "2i", 0.2237, 0.087, 0.625], ["N", "2i", 0.4122, 0.6182, 0.6775]]}}, "notes_on_the_results": {"notes": ["Through its 6 N, Na shares edges with 4 Na. That count leaves out C.", "No moments survive from a start with parallel spins.", "The band gap is indirect, from Γ to a point near k = (0.06, 0.21, −0.3). The least direct gap lies at a point near k = (0.03, 0.21, −0.25). Here k is in the reciprocal axes of the conventional cell."]}, "run_times": {"relaxation_and_ground_state": ["r²SCAN single point (16 atoms, 36 k-points, spin-polarised): 13 s on 4 vCPUs (AMD EPYC).", "r²SCAN single point (16 atoms, 180 k-points): 11 s on 16 vCPUs (AMD EPYC).", "r²SCAN relaxation (16 atoms, 36 k-points, 7 steps): 10 s on 16 vCPUs (AMD EPYC).", "r²SCAN single point with band energies, 2 runs (16 atoms, 36 k-points): 7 s (bands at 37 k-points) and 9 s (bands at 170 k-points) on 16 vCPUs (AMD EPYC).", "r²SCAN single point with band energies (16 atoms, 36 k-points, bands at 15 k-points): 12 s on 4 vCPUs (AMD EPYC).", "Together these used 12 vCPU-minutes."]}}